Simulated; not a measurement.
{"formula": "Zr3Ag2Al7", "space_group": "R-3m", "property": "orbital make-up of the electronic states", "method": {"name": "r²SCAN, with Löwdin's projections of the states", "program": "our DFT code", "known_error": "In our tests on 61 crystals, our DFT code and VASP agreed within 0.05 eV on a centre and 1 point on a share nine times in ten, but another choice of orbitals often changes a share by 10 to 60% of itself, and typically moves a centre by 0.1 eV, or by 0.3 for an early metal's d and 0.7 for a metal's p."}, "notes": ["Our DFT code projects the states on free atoms' orbitals, made orthogonal by Löwdin's method, and our own script averages over energy, so counts and shares are approximate.", "A shell's centre is the mean energy of the middle 80% of its filled states, over all its element's atoms, and its marks are the means around their 10% and 90% points. Its count includes its share of the bonds, so a formally empty shell has one too.", "Energies are from the Fermi level, and states are counted down to −12 eV, or −17 for Zr 4d and Al 3p. A shell may have gaps between its marks, so its centre is a mean and needn't be a level. Weight in a distant band can pull a mark far out, and the centre too.", "Densities of states are of both spins, and are converged to about 5%, except beside narrow peaks and in dips. Those at the Fermi level are averaged over about 0.1 eV, so beside a steep edge they take in its tail.", "The rest of the states lies in shells that aren't named, such as most elements' outer s, or in no orbital, as between the atoms. Most metals' empty p shells aren't projected on, so their neighbours' counts and shares take in part of that weight."], "values": {"filled_shells": {"Zr 4d": {"electrons_per_atom": 3.2, "centre_eV": -2.14, "lower_mark_eV": -5.5, "upper_mark_eV": -0.6}, "Ag 4d": {"electrons_per_atom": 9.7, "centre_eV": -6.69, "lower_mark_eV": -7.7, "upper_mark_eV": -5.3}, "Al 3p": {"electrons_per_atom": 2.4, "centre_eV": -4.18, "lower_mark_eV": -8.4, "upper_mark_eV": -1.5}}, "states_at_the_fermi_level_per_eV_per_atom": 0.32, "mean_states_per_eV_per_atom_in_ranges_from_the_fermi_level": {"−1.5 to 0 eV": 0.32, "−0.3 to 0 eV": 0.25, "0 to 0.3 eV": 0.51, "0 to 1.5 eV": 0.66}, "shares_at_the_fermi_level_percent": {"Zr 4d": 65, "Al 3p": 17, "Ag 4d": 3, "the rest": 15}, "states_at_the_fermi_level_per_eV_per_atom_of_its_element": {"Zr 4d": 0.82, "Ag 4d": 0.056, "Al 3p": 0.095}}, "structure": {"cell": {"a": 5.342, "c": 25.382}, "sites": [["Zr", "3a", 0, 0, 0], ["Zr", "6c", 0, 0, 0.1434], ["Ag", "6c", 0, 0, 0.3345], ["Al", "3b", 0, 0, 0.5], ["Al", "18h", 0.1635, 0.8365, 0.2482]], "relaxed_in": "r²SCAN", "starting_structure": "a calculated one from the Alexandria database"}, "ground_state": {"method": "r²SCAN", "program": "our DFT code", "energy_above_hull_meV_per_atom": 81, "magnetic_order": "none"}, "notes_on_the_results": {"notes": ["Within 1.5 eV of the Fermi level the density of states, per eV and atom and averaged over about 0.1 eV, is highest (0.79) at +0.80 eV. Within 1.5 eV of the Fermi level it is lowest (0.089) at −0.40 eV."]}, "run_times": {"this_property": ["Our DFT code, r²SCAN single point with density of states (12 atoms, 8×8×8 k-mesh, 15×15×15 k-mesh for the density of states): 41 s on 16 vCPUs (Intel Xeon)."]}}